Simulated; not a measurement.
{"formula": "Ca2Ag3Sn2", "space_group": "C2/m", "property": "Bader charges", "method": {"name": "r²SCAN, with Bader's analysis of the density", "program": "our DFT code", "known_error": "In our tests on over 100 crystals, our DFT code's and VASP's mean charges of an element differed by 0.01 e in the median, and by about 0.3 e at most, in perchlorates, where our DFT code's match a calculation with all the electrons."}, "notes": ["Sites are numbered by element in the order of the structure's list, and are given only where an element's atoms differ by 0.05 e or more.", "A Bader charge is not an oxidation state: in a salt it's usually smaller, and in an alloy it also counts how the atoms share the space.", "Our own script averages the atoms' charges, and gives any maximum of the density on a bond between two like atoms of a non-metal or metalloid to those atoms.", "Electrons between the atoms, as in an electride, count as an atom's unless the density has a maximum there.", "The values leave out spin–orbit coupling."], "values": {"mean_charges_e": {"Ca": 1.39, "Ag": -0.52, "Sn": -0.61}, "charges_of_unlike_sites_e": {"Ag1": -0.38, "Ag2": -0.59}, "mean_basin_volumes_Å3": {"Ca": 15.2, "Ag": 24.6, "Sn": 31.9}}, "structure": {"cell": {"a": 11.168, "b": 4.622, "c": 7.122, "beta": 113.96}, "sites": [["Ca", "4i", 0.3549, 0, 0.2486], ["Ag", "2a", 0, 0, 0], ["Ag", "4i", 0.0992, 0, 0.4294], ["Sn", "4i", 0.3576, 0, 0.7776]], "relaxed_in": "r²SCAN", "starting_structure": "a calculated one from the Alexandria database"}, "ground_state": {"method": "r²SCAN", "program": "our DFT code", "energy_above_hull_meV_per_atom": 84, "magnetic_order": "none"}, "run_times": {"this_property": ["Our DFT code, r²SCAN single point with Bader charges (7 atoms, 525 k-points): 10 s on 16 vCPUs (AMD EPYC)."]}}